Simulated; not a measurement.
{"formula": "CsRb2At3", "space_group": "P-3m1", "property": "refractive index and optical absorption", "method": {"name": "r²SCAN+rVV10 by independent particles, moved to HSE06's gap, without excitons, local fields, phonons or spin–orbit coupling", "program": "dft", "known_error": "In our tests on 54 crystals with direct gaps over 1.2 eV, it missed the refractive index measured below the gap by 3% on average, while Abbe numbers were about a quarter too high, and absorption near the edge was often only half the measured."}, "notes": ["The onsets rest on HSE06's gap, which is too narrow in such halides, and leave out excitons, which lower a real edge and so take back part of that error. In our tests on five, that gap lay from 1.5 eV under the measured edge of absorption to 0.3 above it.", "The remaining notes are on the crystal's structure and ground state.", "Nearly all the compounds of At from which the hull is built are copies of like elements' compounds, so a missing competing phase is likelier than usual.", "Spin–orbit coupling, left out unless a result names it, is strong in At. In our r²SCAN tests it raised four astatides' formation energies by 0.2 eV per At atom, lowered KAtF₄'s by as much, and narrowed the astatides' gaps by up to 0.9 eV.", "The gap in r²SCAN+rVV10 is typically 20 to 30% too narrow, by our tests.", "With spin–orbit coupling a gap in r²SCAN+rVV10 is usually too narrow, so it needn't be nearer the real one than the gap without."], "caution": "Some of these results are doubtful; see the notes after them.", "structure": {"cell": {"a": 5.36, "c": 13.176}, "sites": [["Cs", "1a", 0, 0, 0], ["Rb", "2d", "1/3", "2/3", 0.3397], ["At", "1b", 0, 0, 0.5], ["At", "2d", "1/3", "2/3", 0.8204]], "relaxed_in": "r²SCAN+rVV10", "starting_structure": "a guess, made by putting other elements into another crystal's structure, with its cell estimated from like compounds, by learned potentials and a fit to DFT's volumes"}, "values": {"refractive_index_at_long_wavelengths": 1.78, "electronic_permittivity": 3.17, "refractive_index_at_589_nm": 1.83, "birefringence_at_long_wavelengths": 0.002, "birefringence_at_589_nm": 0.002, "abbe_number": 21, "onset_of_direct_absorption_at_1_per_μm_eV": 4.02, "onset_above_band_gap_eV": 0.02, "onset_of_direct_absorption_at_10_per_μm_eV": 4.86, "direct_absorption_at_589_nm_per_μm": 0, "efficiency_of_an_ideal_solar_cell_0.5_μm_thick_by_direct_absorption_percent": 0.0}, "ground_state": {"method": "r²SCAN+rVV10", "program": "dft", "energy_above_hull_meV_per_atom": 16, "magnetic_order": "none"}, "notes_on_the_results": {"notes": ["Every transition is moved up by 0.43 eV, which makes the least direct gap 4.00 eV, as in HSE06. That is also its band gap.", "The transition across r²SCAN+rVV10's least direct gap, at Γ, is allowed: its Kane energy 2|p|²/m is 8.00 eV, as a mean over polarisations (8.0 across c and 8.1 along c). That is summed over the 3 transitions within about 0.03 eV of the lowest.", "The polarisations' onsets lie close together: their spread, from where one reaches 1 per μm to where all do, is 0.01 eV.", "Up to 11 eV, the mean ε₂, smoothed by 0.1 eV, has peaks of 5.5 at 6.4 eV and 4.7 at 8.2 eV.", "Spin–orbit coupling, which is left out, narrows the least direct gap by 0.91 eV, and may move the onsets by as much. A solar cell's efficiency could be far from this one."]}, "run_times": {"this_property": ["HSE06 single point with band energies (6 atoms, 36 k-points, bands at 3 k-points): 38 s on 16 vCPUs (Intel Xeon).", "r²SCAN+rVV10 single point with independent-particle optics, 2 runs (6 atoms, 81 k-points): 21 s (1 k-point for the optics, 24 empty bands) and 5.3 min (53 empty bands, k·p interpolation between the k-points) on 4 vCPUs (Intel Xeon).", "Together these used 33 vCPU-minutes."]}}